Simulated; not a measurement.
{"formula": "LiAuS", "space_group": "Fddd", "property": "surface energy and band edges", "of": {"face": "(1 1 1)", "terminations": ["S, with Li at 0.36 Å and Au at 0.49 Å beneath it as cut", "Li, with S at 0.36 Å and 3 Au at 1.26 Å beneath it as cut"]}, "method": {"name": "r²SCAN on a slab", "program": "dft"}, "notes": ["The cut breaks 9.7 Li–S (2.54 to 2.56 Å) and 2.4 Au–S (2.32 Å) bonds per nm², besides 2.4 Li–Au (3.01 Å) contacts, for the two new faces together.", "The slab's two sides differ, so its energy and stress are their means, and any pair of numbers is in the order of the terminations.", "The slab is bare and stoichiometric. A learned potential (PET-OMat) chose its cut.", "The values leave out spin–orbit coupling.", "The remaining notes are on the crystal's structure and ground state.", "The gap in r²SCAN is typically 20 to 30% too narrow, by our tests.", "With spin–orbit coupling a gap in r²SCAN is usually too narrow, so it needn't be nearer the real one than the gap without."], "caution": "Some of these results are doubtful; see the notes after them.", "values": {"mean_surface_energy_J_per_m2": null, "ionisation_energy_eV": null, "electron_affinity_eV": null}, "structure": {"origin_choice": 2, "cell": {"a": 9.052, "b": 8.986, "c": 11.246}, "sites": [["Li", "16g", 0.125, 0.125, 0.4767], ["Au", "16c", 0, 0, 0], ["S", "16f", 0.125, 0.4123, 0.125]], "relaxed_in": "r²SCAN", "starting_structure": "a measured one from the Crystallography Open Database", "slab": {"atoms": 36, "thickness_A": 16.6, "surface_cell": {"a": 6.38, "b": 7.22, "gamma": 116.4}}}, "ground_state": {"method": "r²SCAN", "program": "dft", "energy_above_hull_meV_per_atom": 0, "magnetic_order": "none"}, "notes_on_the_results": {"notes": ["As cut, the slab has an electric field inside, from a polar cut or from charge that passes between its sides, and it wasn't relaxed. Another termination of this face needn't have one. Such a field tilts a slab's levels, and makes its energy depend on its thickness. So its figures are unreliable, and none is given as a value.", "The remaining notes are on the crystal's structure and ground state.", "Learned potentials relaxed some other structures of this formula and put them higher, and DFT didn't calculate them, so one may still be lower."], "on_the_method": {"known_error": "None applies, since it gives no value."}}, "run_times": {"this_property": ["The learned potential PET-OMat, first guess at the structure, which DFT may not use (12 atoms): 11 s on 4 vCPUs (AMD EPYC).", "The learned potential PET-OMat, screening and relaxations of candidate slabs, 3 runs (at most 128 atoms): from 70 s (1 face) to 12 min (12 faces) on 16 vCPUs (AMD EPYC), summing to 15 min.", "r²SCAN relaxation in a fixed cell, 2 runs (9 k-points, cell with vacuum): 49 s (24 atoms, 5 steps) and 65 s (36 atoms, 6 steps) on 4 vCPUs.", "r²SCAN relaxation in a fixed cell, 5 runs (cell with vacuum): from 35 s (48 atoms, 6 k-points, 8 steps) to 95 s (72 atoms, 6 k-points, 7 steps) on 16 vCPUs (Intel Xeon), summing to 5.8 min.", "r²SCAN single point, 6 runs: from 5 s (12 atoms, 54 k-points) to 54 s (24 atoms, 16 k-points, cell with vacuum) on 4 vCPUs, summing to 2.7 min.", "r²SCAN single point, 11 runs: from 10 s (48 atoms, 4 k-points, cell with vacuum) to 2.1 min (36 atoms, 72 k-points, cell with vacuum) on 16 vCPUs, summing to 5.3 min.", "r²SCAN single point with band energies, 3 runs (cell with vacuum): from 34 s to 92 s (both of those: 72 atoms, 6 k-points, bands at 17 k-points) on 16 vCPUs, summing to 3.3 min.", "r²SCAN single point with band energies, 2 runs (12 atoms, bands at 1 k-point): 8 s (32 k-points) and 10 s (4×4×4 k-mesh) on 4 vCPUs (Intel Xeon).", "HSE06 single point (12 atoms, 4×4×4 k-mesh): 19 s on 16 vCPUs (AMD EPYC).", "HSE06 single point, 2 runs (4 k-points, cell with vacuum): 50 s (36 atoms) and 94 s (48 atoms) on 16 vCPUs (Intel Xeon).", "Together these used 8.8 vCPU-hours.", "These runs were for 5 cuts of its faces together."]}}